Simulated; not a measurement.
{"formula": "Ta2Si", "space_group": "Pnma", "property": "surface energy and work function", "of": {"face": "(1 0 0)", "termination": "half a plane of Si, with Ta at 0.72 Å beneath it as cut"}, "method": {"name": "r²SCAN on a slab", "program": "dft", "known_error": "In our r²SCAN tests, work functions were 0.2 eV too low on average and up to 0.7 (37 faces of 16 crystals), and five elements' mean surface energies within 21% of measurement; compounds' are untested."}, "notes": ["The surface stress is rough: in our test on one face of a metal, it went from 0.8 to 1.9 N/m with the mesh and the thickness.", "The cut leaves half of one plane on each side, and a face that ends in a whole plane can have very different values.", "The cut breaks 27.6 Ta–Si (2.57 to 2.95 Å) and 20.7 Ta–Ta (2.91 to 3.30 Å) bonds per nm², for the two new faces together.", "The slab is bare and stoichiometric. A learned potential (PET-OMat) chose its cut and starting positions, from which r²SCAN relaxed it. A reconstruction may have been missed, and no other thickness was tried.", "The values leave out spin–orbit coupling."], "caution": "The crystal's structure or ground state is in some doubt; see the notes after the results.", "values": {"surface_energy_J_per_m2": 2.85, "work_function_eV": 4.66, "tensile_surface_stress_averaged_over_directions_N_per_m": 4.7, "outer_atoms_move_out_from_slab_middle_A": {"Si": -0.07}}, "structure": {"cell": {"a": 6.729, "b": 3.488, "c": 8.297}, "sites": [["Ta", "4c", 0.039, 0.25, 0.1689], ["Ta", "4c", 0.1404, 0.25, 0.5628], ["Si", "4c", 0.2528, 0.25, 0.8582]], "relaxed_in": "r²SCAN", "starting_structure": "a calculated one from the Open Quantum Materials Database", "slab": {"atoms": 24, "thickness_A": 13.5, "surface_cell": {"a": 3.49, "b": 8.3, "gamma": 90.0}}}, "ground_state": {"method": "r²SCAN", "program": "dft", "energy_above_hull_meV_per_atom": 29, "magnetic_order": "none"}, "notes_on_the_results": {"notes": ["Another cut of this face gives 3.11 J/m², as the mean of its two sides.", "The remaining notes are on the crystal's structure and ground state.", "The crystal lies 29 meV per atom above another structure of this formula, one from the Materials Project in space group I4/mcm."]}, "run_times": {"this_property": ["The learned potential PET-OMat, first guess at the structure, which DFT may not use (12 atoms): 8 s on 4 vCPUs (AMD EPYC).", "The learned potential PET-OMat, screening and relaxations of candidate slabs, 3 runs (at most 112 atoms): from 30 s (1 face) to 2.2 min (14 faces) on 16 vCPUs, summing to 3.5 min.", "r²SCAN relaxation in a fixed cell, 4 runs (cell with vacuum): from 29 s (24 atoms, 55 k-points, 5 steps) to 1.8 min (60 atoms, 20 k-points, 6 steps) on 16 vCPUs (AMD EPYC), summing to 3.4 min.", "r²SCAN single point, 7 runs: from 12 s (12 atoms, 1,120 k-points) to 60 s (60 atoms, 42 k-points, cell with vacuum) on 16 vCPUs (AMD EPYC), summing to 3.1 min.", "Together these used 2.7 vCPU-hours.", "These runs were for 4 cuts of its faces together."]}}